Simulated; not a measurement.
{"defect": "interstitial In", "place": "5.2 Å into the amorphous Al₂O₃ from interface 2, amorphous In₃GaZn₂O₈ over amorphous Al₂O₃", "stack": "amorphous Al₂O₃ on amorphous In₃GaZn₂O₈", "series": ["interstitial In in a stack of amorphous Al₂O₃ on amorphous In₃GaZn₂O₈, by its depth at interface 1, amorphous In₃GaZn₂O₈ under amorphous Al₂O₃"], "model": "The clean cell has 270 atoms and is 11.0 × 11.0 Å in the plane. It repeats 15 Å of amorphous In₃GaZn₂O₈ and 12 Å of amorphous Al₂O₃, with no vacuum. The periodic stack has 15 Å of amorphous In₃GaZn₂O₈ and 12 Å of amorphous Al₂O₃, with two abrupt interfaces and no hydrogen. Both glasses were melted and quenched together, with walls to keep their cations from mixing, on the learned potential NEP89, and then annealed on the learned potential PET-MAD, while a restraint kept the layers from polarising along the normal. This one was chosen from 8 that r²SCAN relaxed, by their energies, gaps, built-in fields and odd coordinations. It was quenched as InGaZnO₄, and In then replaced half of the Ga, evenly in depth and on the sites with more neighbours. r²SCAN aged it by keeping whichever of 882 local disturbances lowered it, and relaxed its atoms and its period at a fixed area. The glass rearranged on that replacement, with atoms moving by up to 2.1 Å, so a site may have other neighbours than in the InGaZnO₄ stack. It is one model of many possible local structures.", "method": "Plane-wave PAW DFT in our DFT code, with waves that fade out about a cutoff of 510 eV and end at 561, the one k-point (¼, ¼, ¼) and 0.01 eV of Gaussian smearing. The meta-GGA r²SCAN and the screened hybrid HSE06 each relaxed all the atoms, at a fixed lattice. The learned potential PET-MAD, which knows no charge, relaxed 72 starts near this site and proposed 28 forms. Rough neutral single points, and then the relaxed states' orbitals, suggested which charges could be stable with the Fermi level between about -0.3 and 3.9 eV on HSE06's scale below. No charge past ±4 was tried, nor past ±2 in a cell that differs from the clean one only by an O atom or an added H. r²SCAN relaxed the likeliest forms, and some that were built by rule, with the charge +3, +2, +1 or 0. In each charge that it held, it also relaxed any new form among the lowest two that another learned potential found from those forms and 32 or more distortions. That search had two rounds, whose starts and forms are counted together, repeats included. The second had more and other distortions, and handed up to twice as many forms to r²SCAN. In the end, in the model of the images, one Gaussian and its dipole were replaced, unless that gave a lower energy, by three Gaussian charges of either sign, at the defect's centre and 4 Å above and below it, which add up to its own and are fitted to the far atoms' potential. The forms were then ranked again. HSE06 relaxed the lowest of them and further starts, with the charge +3, +2 or +1. Each charge's lowest state was then solved again, in every functional, with a free spin and a search for lower electronic states. A charge counts only if it stays at the defect. Its periodic images are removed by this study's own solution of Komsa and Pasquarello's model, with a Gaussian charge and a fitted dipole between layers of calculated permittivity, lined up at the far atoms. As a check, HSE06 relaxed each state again in a cell of twice the area, without that search. A layer's band edges are calculated apart, in the same functional on a k-mesh, and lined up by the potential at its inner atoms. They are the bulk material's, and lack a thin layer's confinement, though a monolayer's are those of the lone sheet. A crystal's have r²SCAN's shift from spin–orbit coupling, which nothing else has, and a glass's lie in the tails of its bands. No energy has vibrations or temperature.", "known_errors": "Against 10 measured levels of dangling bonds at Si and SiC under SiO₂, HSE06 was 0.58 eV off on average (28% of the gap). That failed our check, as it did no better between like cases than predicting no change. On Si its +1/0 levels were on average 0.31 eV too low (28%), and its 0/−1 levels 0.13 eV too high (12%). On SiC those of a C adatom over a second-layer C, which may not be the measured centre, were 2.01 eV too high (62%). Against 46 measured levels of main-group defects in bulk crystals, placed in the middle of such stacks' channels, HSE06 gave a value for 43, and was 0.13 eV off on average (7% of the gap). That missed our marks, but beat predicting no change between like cases. Against 24 measured levels of transition metals placed likewise, HSE06 was 0.18 eV off on average (13% of the gap). That passed our check. Against 9 measured levels in insulators, which are less surely assigned, HSE06 gave a value for 7, and was 0.54 eV off on average (8% of the insulator's calculated gap), mostly too low. That missed our marks, but beat predicting no change between like cases. Against 36 measured valence offsets at insulators, HSE06 was 0.73 eV off on average (36% of their size), mostly too low. That missed our marks, but beat predicting no change between like cases. HSE06's isotropic hyperfine couplings were a median of 22% from 9 measured ones. That missed our marks, but beat predicting no change between like cases. A 4×4 k-mesh moved r²SCAN's formation energies of seven defects by up to 0.03 eV (about 1%) in a stack on Si that is 12 Å wide, and a Si vacancy's by 0.18 eV (about 5%) in one of 11 Å. The search for forms had one round unless the method says two, and it can miss a lower one, above all in a glass. After one round, a harder search put some charge over 0.1 eV lower in r²SCAN in 18 of 70 random defects, by 0.55 eV on average (19% of those formation energies) and up to 1.3. After two, a third round did so in 8 of 50 others, by 0.47 eV on average (23% of those formation energies) and up to 1.0. A state with fewer than two unpaired electrons had our DFT code's light search for lower electronic states, and its standard one lowered none of 180 such states. In 139 defects, VASP's r²SCAN levels on the same structures differed by 0.02 eV on average (0.8% of the first layer's HSE06 gap).", "notes": ["The defect may have further levels in its own layer's wider gap, since a charge whose orbital lies in the bands of amorphous In₃GaZn₂O₈ can't be kept on it here.", "At a level outside the gap of amorphous In₃GaZn₂O₈, one of the two charges would in time give its carrier to those bands. It stays at the defect here, since this thin cell's gap is wider or its own atoms hold it.", "In the cell of twice the area, the stack rearranged far from the defect in charge +3, so that gives no check."], "conventions": "Edges, levels and orbitals count from each functional's own valence edge of amorphous In₃GaZn₂O₈, where that layer comes nearest to the defect. A formation energy has the Fermi level there, and exchanges atoms with tetragonal In. A solid element has its r²SCAN structure, a dense k-mesh, and no spin unless it's Cr, Mn, Fe, Co or Ni. A hybrid's energy for a metal is a doubtful zero, as the program often warned there of an unstable state, and its search lowered Co and Ni by 0.1 to 0.3 eV an atom. Atoms keep their numbers in the clean stack. The near atoms' places count from the defect's centre, with z across the layers. Each is at its periodic image nearest that, so a bond may cross the cell's edge. An IAO charge is an atom's charge in our DFT code's intrinsic atomic orbitals. A distortion includes any shift of whole layers against each other, which so small a cell can exaggerate.", "band_edges_eV": {"HSE06": {"amorphous In₃GaZn₂O₈": {"valence": 0.0, "conduction": 2.26}, "amorphous Al₂O₃": {"valence": -0.25, "conduction": 5.19}}, "HISS": {"amorphous In₃GaZn₂O₈": {"valence": 0.0, "conduction": 3.19}, "amorphous Al₂O₃": {"valence": -0.34, "conduction": 6.16}}, "TASK": {"amorphous In₃GaZn₂O₈": {"valence": 0.0, "conduction": 2.07}, "amorphous Al₂O₃": {"valence": -0.37, "conduction": 5.75}}, "r²SCAN": {"amorphous In₃GaZn₂O₈": {"valence": 0.0, "conduction": 1.18}, "amorphous Al₂O₃": {"valence": -0.25, "conduction": 4.13}}}, "lowest held charges as the Fermi level rises through the gap of amorphous In₃GaZn₂O₈": {"HSE06": ["+3"], "HISS": ["+3"], "TASK": ["+3"], "r²SCAN": ["+3"]}, "charge_transition_levels": [{"charges": "+3/+2", "eV": {"HSE06": 3.04, "HISS": 3.71, "TASK": 2.32, "r²SCAN": 2.22}, "against amorphous In₃GaZn₂O₈": {"over the conduction edge": ["HSE06", "HISS", "TASK", "r²SCAN"]}, "in_HSE06": {"both_charges_can_be_the_lowest": false, "mass_weighted_distortion_angstrom_root_u": 8.4, "note": "The two charges differ in their bonds, so the distortion and any relaxation energy include that rebonding, which may have a barrier.", "note_on_the_distortion": "Its largest move is O105's, about 7 Å from the defect, and may be a rearrangement of the stack's own. The atoms within 5 Å of the defect give 4.7 Å√u.", "from the edges of amorphous In₃GaZn₂O₈, eV": {"over_valence": 3.04, "under_conduction": -0.78}, "from the edges of amorphous Al₂O₃, eV": {"over_valence": 3.3, "under_conduction": 2.14}, "at the fixed atoms of charge +2": {"vertical_level_eV": 1.21, "relaxation_energy_eV": 1.83}}}, {"charges": "+3/+1", "eV": {"HSE06": 2.85, "HISS": 3.53, "TASK": 2.18, "r²SCAN": 2.0}, "against amorphous In₃GaZn₂O₈": {"over the conduction edge": ["HSE06", "HISS", "TASK", "r²SCAN"]}, "in_HSE06": {"both_charges_can_be_the_lowest": true, "mass_weighted_distortion_angstrom_root_u": 13.6, "note": "The two charges differ in their bonds, so the distortion and any relaxation energy include that rebonding, which may have a barrier.", "note_on_the_distortion": "Its largest move is O105's, about 7 Å from the defect, and may be a rearrangement of the stack's own. The atoms within 5 Å of the defect give 7.6 Å√u.", "from the edges of amorphous In₃GaZn₂O₈, eV": {"over_valence": 2.85, "under_conduction": -0.59}, "from the edges of amorphous Al₂O₃, eV": {"over_valence": 3.1, "under_conduction": 2.34}}}, {"charges": "+2/+1", "eV": {"HSE06": 2.65, "HISS": 3.36, "TASK": 2.03, "r²SCAN": 1.78}, "against amorphous In₃GaZn₂O₈": {"over the conduction edge": ["HSE06", "HISS", "r²SCAN"], "in the gap": ["TASK"]}, "in_HSE06": {"both_charges_can_be_the_lowest": false, "mass_weighted_distortion_angstrom_root_u": 9.1, "note": "The two charges differ in their bonds, so the distortion and any relaxation energy include that rebonding, which may have a barrier.", "from the edges of amorphous In₃GaZn₂O₈, eV": {"over_valence": 2.65, "under_conduction": -0.39}, "from the edges of amorphous Al₂O₃, eV": {"over_valence": 2.9, "under_conduction": 2.53}, "at the fixed atoms of charge +1": {"vertical_level_eV": 1.12, "relaxation_energy_eV": 1.54}, "eV in a cell of twice the area": 2.64}}], "U = E(q+1) + E(q−1) − 2E(q), in eV, by q": {"+2": {"HSE06": -0.39, "HISS": -0.36, "TASK": -0.29, "r²SCAN": -0.44}}, "charge_states": [{"charge": "+3", "formation_energy_eV": {"HSE06": -5.34, "HISS": -7.16, "r²SCAN": -3.11}, "in_HSE06": {"net_spin_moment_mu_B": 0, "atoms": [{"atom": "In271", "bonds_angstrom": {"O251": 2.024, "O107": 2.064, "O212": 2.093, "O228": 2.188, "O220": 2.227}, "iao_charge": 1.36}, {"atom": "In25", "bonds_angstrom": {"O106": 2.062, "O117": 2.083, "O225": 2.119, "O122": 2.146, "O264": 2.292}, "iao_charge": 1.34, "iao_charge_in_the_clean_stack": 1.31}, {"atom": "O229", "bonds_angstrom": {"Al188": 1.769, "Al171": 1.822, "Al172": 1.958}, "bond_angles_degrees": [94.7, 95.3, 97.2], "iao_charge": -0.9, "iao_charge_in_the_clean_stack": -0.86}, {"atom": "In40", "bonds_angstrom": {"O78": 2.084, "O130": 2.114, "O246": 2.134, "O90": 2.146, "O103": 2.163}, "iao_charge": 1.27, "iao_charge_in_the_clean_stack": 1.28}, {"atom": "O105", "bonds_angstrom": {"Al149": 1.745, "Al169": 1.746, "Al153": 2.004}, "bond_angles_degrees": [92.6, 120.4, 121.5], "iao_charge": -0.92, "iao_charge_in_the_clean_stack": -0.91}, {"atom": "Zn44", "bonds_angstrom": {"O138": 1.896, "O193": 1.898, "O74": 2.124, "O104": 2.188}, "bond_angles_degrees": [86.9, 87.4, 91.8, 103.7, 106.4, 159.6], "iao_charge": 1.51, "iao_charge_in_the_clean_stack": 1.52}, {"atom": "O264", "bonds_angstrom": {"Al178": 1.773, "In14": 2.146, "In25": 2.292}, "bond_angles_degrees": [93.4, 106.9, 109.7], "iao_charge": -0.91, "iao_charge_in_the_clean_stack": -1.0}, {"atom": "O107", "bonds_angstrom": {"Al144": 1.73, "Al190": 1.839, "In271": 2.064}, "bond_angles_degrees": [116.3, 119.1, 122.8], "iao_charge": -0.86, "iao_charge_in_the_clean_stack": -0.89}], "new_bonds_angstrom": {"In25–O264": 2.29, "Zn44–O104": 2.19, "O105–Al153": 2.0, "O107–In271": 2.06, "O134–Al171": 1.93, "Al156–O210": 2.13, "Al188–O229": 1.77, "Al190–O211": 1.91, "O212–In271": 2.09, "O220–In271": 2.23, "O228–In271": 2.19, "O251–In271": 2.02}, "broken_bonds_angstrom": {"In25–O229": 3.25, "In40–O105": 3.17, "Zn44–O264": 2.49, "O107–Al188": 2.6, "O134–Al179": 2.69, "Al145–O211": 2.76, "Al162–O212": 2.53, "Al165–O251": 2.84, "Al187–O249": 2.69}, "largest_move_of_a_host_atom_angstrom": {"within 5 Å": 0.75, "beyond": 0.99}, "included_correction_for_periodic_images_eV": 1.15, "near_atoms_angstrom": {"In271": [0.32, 0.16, 0.11], "O251": [-0.93, -0.29, 1.64], "O220": [0.19, -1.29, -1.56], "O228": [1.0, 1.14, -1.72], "O212": [0.44, 2.2, 0.57], "O107": [2.33, -0.26, 0.36], "Al188": [1.8, -0.48, -2.18], "Al167": [0.39, -2.92, -0.73], "O201": [1.38, -2.63, 0.66], "O71": [-3.0, 0.6, 0.04], "Al156": [0.27, 2.84, -1.19], "Al159": [-2.69, -0.69, 1.41], "O234": [-1.14, -2.93, 0.05], "Al183": [-1.11, -0.97, -2.79], "O79": [-1.65, 2.51, -1.14], "Al165": [-0.22, 2.41, 2.17], "O205": [-1.05, 0.69, -3.28], "Al190": [3.01, -1.96, 0.22], "Al144": [3.35, 0.92, 1.1], "Al171": [0.7, 1.4, -3.76], "O229": [1.43, -0.26, -3.89], "O122": [-1.17, -1.88, -4.25], "Al172": [3.23, 0.37, -4.36], "Al178": [-2.9, -2.18, -4.69], "In25": [-0.43, -1.52, -6.23], "O106": [-1.59, 0.16, -6.54], "Al153": [4.15, 2.99, -4.39], "Al149": [1.98, 1.92, -6.57], "O225": [0.36, -3.48, -6.26], "O264": [-2.43, -2.64, -6.34], "O105": [3.17, 3.12, -6.14], "O117": [0.84, -0.81, -7.72], "Al169": [2.73, 4.79, -5.85], "In14": [-1.97, -4.73, -6.41], "O130": [1.66, 2.1, -8.27], "O193": [-3.88, -1.08, -8.29], "O246": [4.6, 1.82, -8.16], "Zn44": [-3.58, -2.94, -8.53], "O138": [-2.97, -4.7, -8.18], "In40": [3.26, 3.02, -9.3], "O74": [-5.47, -3.8, -9.01], "O78": [3.59, 1.41, -10.58], "O104": [-3.1, -3.12, -10.66], "O90": [2.39, 4.65, -10.39], "O103": [5.06, 4.03, -9.95]}}, "higher_forms_without_the_electronic_search": {"r²SCAN": [{"eV_higher": 0.05, "net_spin_moment_mu_B": 0, "new_bonds_angstrom": {"In25–O264": 2.32, "Zn44–O104": 2.23, "O105–Al153": 2.0, "O107–In271": 2.08, "O134–Al171": 1.94, "Al156–O210": 2.14, "Al188–O229": 1.77, "Al190–O211": 1.92, "O212–In271": 2.1, "O220–In271": 2.24, "O228–In271": 2.19, "O251–In271": 2.03}, "broken_bonds_angstrom": {"In25–O229": 3.22, "In40–O105": 3.16, "Zn44–O264": 2.39, "O107–Al188": 2.62, "O124–Al190": 2.33, "O134–Al179": 2.66, "Al145–O211": 2.74, "Al162–O212": 2.54, "Al165–O251": 2.82, "Al187–O249": 2.68}}, {"eV_higher": 0.15, "net_spin_moment_mu_B": 0, "new_bonds_angstrom": {"In25–O264": 2.32, "Zn44–O104": 2.24, "O105–Al153": 2.01, "O107–In271": 2.1, "O134–Al171": 1.94, "Al156–O210": 2.12, "Al188–O229": 1.77, "O212–In271": 2.1, "O220–In271": 2.24, "O228–In271": 2.17, "O251–In271": 2.03}, "broken_bonds_angstrom": {"In25–O229": 3.19, "In40–O105": 3.15, "Zn44–O264": 2.39, "O107–Al188": 2.64, "O134–Al179": 2.66, "Al162–O212": 2.56, "Al165–O251": 2.81, "Al187–O249": 2.57}}, {"eV_higher": 0.2, "net_spin_moment_mu_B": 0, "new_bonds_angstrom": {"In25–O264": 2.32, "Zn44–O104": 2.22, "O107–In271": 2.09, "O134–Al171": 1.93, "Al156–O210": 2.13, "Al188–O229": 1.78, "O212–In271": 2.09, "O220–In271": 2.21, "O228–In271": 2.22, "O251–In271": 2.04}, "broken_bonds_angstrom": {"In25–O229": 3.24, "Zn44–O264": 2.41, "O107–Al188": 2.54, "O124–Al155": 2.52, "O134–Al179": 2.63, "Al162–O212": 2.6, "Al165–O251": 2.82, "Al187–O249": 2.62}}, {"eV_higher": 0.4, "net_spin_moment_mu_B": 0, "new_bonds_angstrom": {"O71–In271": 2.3, "O79–In271": 2.44, "O134–Al171": 1.92, "Al188–O229": 2.28, "O205–In271": 2.21, "O212–In271": 2.13, "O220–In271": 2.28, "O228–In271": 2.41, "O251–In271": 2.15}, "broken_bonds_angstrom": {"O124–Al155": 2.59, "O134–Al179": 2.67, "Al162–O212": 2.87, "Al165–O251": 2.79, "Al171–O205": 3.02, "Al176–O228": 2.42, "Al187–O249": 2.63}}]}}, {"charge": "+2", "formation_energy_eV": {"HSE06": -2.29, "HISS": -3.45, "r²SCAN": -0.88}, "in_HSE06": {"net_spin_moment_mu_B": 1, "atoms": [{"atom": "In271", "bonds_angstrom": {"O251": 2.131, "O107": 2.204, "O212": 2.281, "O228": 2.347, "O220": 2.443}, "iao_charge": 0.98}, {"atom": "In25", "bonds_angstrom": {"O117": 2.067, "O106": 2.069, "O225": 2.107, "O122": 2.127, "O264": 2.328}, "iao_charge": 1.33, "iao_charge_in_the_clean_stack": 1.31}, {"atom": "O229", "bonds_angstrom": {"Al188": 1.793, "Al171": 1.809, "Al172": 1.912}, "bond_angles_degrees": [96.8, 97.2, 97.6], "iao_charge": -0.9, "iao_charge_in_the_clean_stack": -0.86}, {"atom": "Zn44", "bonds_angstrom": {"O138": 1.9, "O193": 1.902, "O74": 2.123, "O104": 2.208}, "bond_angles_degrees": [85.4, 87.7, 92.4, 102.0, 104.3, 161.8], "iao_charge": 1.51, "iao_charge_in_the_clean_stack": 1.52}, {"atom": "O264", "bonds_angstrom": {"Al178": 1.774, "In14": 2.138, "In25": 2.328}, "bond_angles_degrees": [92.1, 106.5, 110.2], "iao_charge": -0.92, "iao_charge_in_the_clean_stack": -1.0}, {"atom": "O107", "bonds_angstrom": {"Al144": 1.724, "Al190": 1.793, "In271": 2.204}, "bond_angles_degrees": [117.7, 118.3, 119.8], "iao_charge": -0.86, "iao_charge_in_the_clean_stack": -0.89}, {"atom": "Al188", "bonds_angstrom": {"O229": 1.793, "O200": 1.836, "O221": 1.848, "O220": 1.885, "O228": 1.896}, "iao_charge": 1.29, "iao_charge_in_the_clean_stack": 1.34}, {"atom": "O134", "bonds_angstrom": {"Al149": 1.782, "Al182": 1.812, "Al171": 1.947}, "bond_angles_degrees": [91.9, 117.4, 125.6], "iao_charge": -0.88, "iao_charge_in_the_clean_stack": -0.89}], "new_bonds_angstrom": {"In25–O264": 2.33, "Zn44–O104": 2.21, "O107–In271": 2.2, "O134–Al171": 1.95, "Al156–O210": 2.15, "Al188–O229": 1.79, "O212–In271": 2.28, "O220–In271": 2.44, "O228–In271": 2.35, "O251–In271": 2.13}, "broken_bonds_angstrom": {"In25–O229": 3.23, "Zn44–O264": 2.44, "O107–Al188": 2.57, "O134–Al179": 2.64, "Al165–O251": 2.59, "Al187–O249": 2.59}, "largest_move_of_a_host_atom_angstrom": {"within 5 Å": 0.78, "beyond": 0.7}, "hirshfeld_spins": {"In271": 0.46, "O251": 0.11, "O220": 0.09}, "hyperfine_couplings_MHz": [{"atom": "In271", "isotope": "In-115", "isotropic": 11525.1, "principal_values": [11468.6, 11486.6, 11620.1]}, {"atom": "O251", "isotope": "O-17", "isotropic": -158.6, "principal_values": [-193.0, -141.5, -141.2]}, {"atom": "O220", "isotope": "O-17", "isotropic": -84.3, "principal_values": [-113.2, -69.9, -69.7]}, {"atom": "O228", "isotope": "O-17", "isotropic": -47.6, "principal_values": [-65.4, -38.8, -38.7]}], "localised_orbitals": [{"eV": 1.9, "spin": "up", "filling": 1.0, "share_on_the_near_atoms": 0.89, "largest_shares": {"In271": 0.43, "O251": 0.11, "O220": 0.1}}, {"eV": 3.6, "spin": "down", "filling": 0.0, "share_on_the_near_atoms": 0.76, "largest_shares": {"In271": 0.36, "O251": 0.1, "O220": 0.08}}], "included_correction_for_periodic_images_eV": 0.49, "near_atoms_angstrom": {"In271": [0.18, 0.19, 0.04], "O251": [-0.98, -0.09, 1.8], "O220": [0.28, -1.44, -1.78], "O107": [2.32, -0.26, 0.33], "O228": [1.18, 1.23, -1.82], "O212": [0.64, 2.35, 0.6], "Al188": [1.86, -0.5, -2.19], "Al167": [0.38, -2.93, -0.77], "O201": [1.32, -2.71, 0.68], "Al159": [-2.67, -0.65, 1.43], "Al183": [-1.18, -1.0, -2.72], "Al156": [0.34, 2.88, -1.2], "O79": [-1.59, 2.48, -1.11], "O234": [-1.12, -2.96, 0.06], "Al165": [-0.21, 2.35, 2.16], "O71": [-3.16, 0.58, 0.07], "O205": [-0.98, 0.65, -3.21], "Al190": [2.88, -1.96, 0.33], "Al144": [3.28, 0.92, 1.14], "O200": [2.74, -1.98, -1.55], "Al171": [0.76, 1.4, -3.76], "O221": [3.49, 0.36, -2.22], "O229": [1.54, -0.23, -3.94], "O122": [-1.25, -1.84, -4.24], "Al172": [3.28, 0.4, -4.42], "O134": [0.54, 2.09, -5.56], "Al178": [-2.92, -2.21, -4.73], "Al182": [-0.1, 3.67, -4.94], "In25": [-0.41, -1.52, -6.17], "O106": [-1.53, 0.16, -6.6], "O225": [0.38, -3.48, -6.22], "Al149": [1.9, 1.89, -6.69], "O264": [-2.42, -2.68, -6.36], "O117": [0.85, -0.91, -7.69], "In14": [-1.92, -4.76, -6.4], "O193": [-3.84, -1.12, -8.32], "Zn44": [-3.51, -2.98, -8.52], "O138": [-2.92, -4.76, -8.19], "O74": [-5.41, -3.8, -9.01], "O104": [-3.09, -3.14, -10.68]}}, "change of HSE06's formation energy in a cell of twice the area, eV": 0.03}, {"charge": "+1", "formation_energy_eV": {"HSE06": 0.36, "HISS": -0.09, "r²SCAN": 0.9}, "in_HSE06": {"net_spin_moment_mu_B": 0, "atoms": [{"atom": "In271", "bonds_angstrom": {"O251": 2.257, "O107": 2.41}, "bond_angles_degrees": [112.2], "iao_charge": 0.64}, {"atom": "O107", "bonds_angstrom": {"Al144": 1.702, "Al190": 1.748, "In271": 2.41}, "bond_angles_degrees": [113.5, 118.2, 122.7], "iao_charge": -0.89, "iao_charge_in_the_clean_stack": -0.89}, {"atom": "Al188", "bonds_angstrom": {"O200": 1.852, "O220": 1.858, "O229": 1.874, "O221": 1.879, "O228": 1.891}, "iao_charge": 1.28, "iao_charge_in_the_clean_stack": 1.34}, {"atom": "O134", "bonds_angstrom": {"Al149": 1.791, "Al182": 1.832, "Al171": 1.976}, "bond_angles_degrees": [90.3, 115.5, 125.7], "iao_charge": -0.88, "iao_charge_in_the_clean_stack": -0.89}, {"atom": "Al179", "bonds_angstrom": {"O112": 1.739, "O216": 1.797, "O106": 1.8, "O62": 1.819}, "bond_angles_degrees": [89.0, 98.1, 104.9, 111.7, 113.3, 134.9], "iao_charge": 1.28, "iao_charge_in_the_clean_stack": 1.27}, {"atom": "Al187", "bonds_angstrom": {"O99": 1.753, "O92": 1.756, "O251": 1.762, "O97": 1.96}, "bond_angles_degrees": [81.6, 94.6, 111.3, 114.9, 117.1, 126.4], "iao_charge": 1.32, "iao_charge_in_the_clean_stack": 1.33}, {"atom": "O249", "bonds_angstrom": {"Al185": 1.798, "Al158": 1.813, "Al159": 1.972}, "bond_angles_degrees": [99.6, 114.2, 116.1], "iao_charge": -0.88, "iao_charge_in_the_clean_stack": -0.87}], "new_bonds_angstrom": {"O107–In271": 2.41, "O134–Al171": 1.98, "Al188–O229": 1.87, "O251–In271": 2.26}, "broken_bonds_angstrom": {"O107–Al188": 2.64, "O134–Al179": 2.51, "Al187–O249": 2.52}, "largest_move_of_a_host_atom_angstrom": {"within 5 Å": 0.87, "beyond": 0.37}, "localised_orbitals": [{"eV": 1.78, "spin": "both", "filling": 1.0, "share_on_the_near_atoms": 0.91, "largest_shares": {"In271": 0.45, "O251": 0.11, "O220": 0.09}}], "included_correction_for_periodic_images_eV": 0.13, "near_atoms_angstrom": {"In271": [0.0, 0.0, 0.0], "O251": [-1.08, 0.2, 1.97], "O107": [2.37, -0.32, 0.29], "O212": [0.64, 2.35, 0.62], "O228": [1.18, 1.19, -1.92], "O220": [0.27, -1.66, -2.04], "Al188": [1.76, -0.57, -2.28], "Al156": [0.32, 2.81, -1.14], "Al165": [-0.3, 2.17, 2.16], "Al159": [-2.67, -0.58, 1.43], "Al167": [0.36, -2.98, -0.83], "O201": [1.31, -2.76, 0.63], "O79": [-1.61, 2.47, -1.11], "Al183": [-1.24, -1.05, -2.75], "O234": [-1.13, -3.03, 0.03], "O71": [-3.23, 0.6, 0.07], "O205": [-1.0, 0.61, -3.24], "Al190": [2.86, -2.0, 0.24], "Al187": [-0.49, -0.54, 3.46], "Al144": [3.25, 0.87, 1.13], "O200": [2.72, -2.02, -1.62], "O97": [0.24, 1.26, 3.73], "O249": [-2.2, -2.14, 2.54], "O99": [0.68, -1.83, 3.59], "Al171": [0.76, 1.43, -3.78], "O221": [3.42, 0.31, -2.35], "Al158": [-1.58, -3.6, 1.65], "O229": [1.44, -0.27, -4.1], "O92": [-1.68, -0.4, 4.75], "Al185": [-3.77, -2.4, 3.38], "O134": [0.51, 2.1, -5.62], "Al182": [-0.12, 3.69, -4.96], "O106": [-1.43, 0.14, -6.54], "O62": [-1.78, 3.33, -5.58], "Al179": [-1.74, 1.91, -6.72], "Al149": [1.92, 1.91, -6.71], "O216": [-3.5, 1.57, -6.77], "O112": [-1.11, 2.31, -8.3]}}, "change of HSE06's formation energy in a cell of twice the area, eV": 0.01}], "charges_tried_and_not_held": {"r²SCAN": {"0": "an electron lay in the stack's own empty states, wholly or in part"}}, "agreement_of_the_functionals": {"formation_energies_of_one_sign": "2 of 3"}, "run_times": ["r²SCAN relaxation in our DFT code (270 atoms): 64 s on 16 vCPUs (AMD EPYC).", "search of the defect's forms with the learned potential PET-MAD, 2 runs (271 atoms): 356 to 630 s each on 16 vCPUs (AMD EPYC).", "r²SCAN single point with a search for lower states in our DFT code (270 atoms): 129 s on 16 vCPUs (AMD EPYC).", "r²SCAN rough single points on the proposed forms in our DFT code, 8 runs (271 atoms): 43 to 178 s each on 16 vCPUs (AMD EPYC 9755, Intel Xeon 6975P-C).", "r²SCAN relaxation in our DFT code, 16 runs (270 to 271 atoms): 16 to 29 s each on one H100.", "relaxations with a learned potential, and not DFT, 6 runs (271 atoms): 10 to 24 s each on one shared H100.", "r²SCAN single point with a search for lower states in our DFT code, 4 runs (271 atoms): 12 to 17 s each on one H100.", "HSE06 relaxation in our DFT code, 2 runs (270 to 540 atoms): 25 to 32 s each on one H200.", "HSE06 single point with a search for lower states in our DFT code (270 atoms): 598 s on 32 vCPUs (AMD EPYC).", "HSE06 relaxation in our DFT code, 6 runs (271 to 541 atoms): 16 to 85 s each on one H100.", "HSE06 single point with a search for lower states in our DFT code, 5 runs (271 atoms): 37 to 52 s each on one H100.", "HISS single point with a search for lower states in our DFT code, 3 runs (271 atoms): 51 to 53 s each on one H100.", "HISS single point with a search for lower states in our DFT code (270 atoms): 909 s on 32 vCPUs (Intel Xeon).", "TASK single point with a search for lower states in our DFT code, 3 runs (271 atoms): 13 to 16 s each on one H100.", "TASK single point with a search for lower states in our DFT code (270 atoms): 136 s on 16 vCPUs (AMD EPYC)."]}